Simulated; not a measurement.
{"material": "amorphous Zr₆₃Si₂₃Ba₁₄ oxide", "family": "amorphous high-κ oxides", "design": {"base": "Zr", "second": "Ba", "second_percent": 14, "third": "Si", "third_percent": 23, "fourth": null, "fourth_percent": 0, "nitrogen": 0}, "nominal_atomic_percent": {"Ba": 4.9, "O": 65.03, "Si": 8.04, "Zr": 22.03}, "method": "One cell of this glass, which learned potentials quenched from the melt and DFT then relaxed. One cell's values scatter about the glass's. Springs kept the hot anions from pairing. So fast a quench leaves more disorder than a real glass has, and the composition may really crystallise or unmix. VASP then calculated the cells in r²SCAN+rVV10 at one k-point, without spin. A cell counts as relaxed if no force is over 0.15 eV/Å. A learned potential proposes how the ions follow a strain or a field, and directions in which it slides are pinned. That can leave one cell's modulus a fifth too high. The moduli are Voigt's averages, an upper bound. Neighbours are counted within 1.32 times the cation's usual distance to its three nearest anions, and their means are over the cations. The mean bond length averages each kind of bond's median. The formation energy is from the elements' crystals and molecules, whose runs had their own cutoff and k-meshes, with no correction. The electrons' responses are plain r²SCAN's. The spectrum is of independent electrons on a finer mesh, with the empty bands raised by HSE06's shift. Tauc's line is fitted where α is 30,000 to 200,000 per cm, and no gap is given where it ends well below the cells' lowest transitions. The index is at 633 nm, from ε∞ in a finite field, with that spectrum's dispersion.", "check_against_measurements": {"summary": "Against measurements on dense films and bulk glasses of oxides and oxynitrides, this method's mean error, and its root-mean-square error in a change, were: density 1% low and 5% (45 cases); Young's modulus 18% low and 21% (29 cases); index 1% high and 3% (34 cases); dielectric constant κ 3% low and 37% (76 cases); Tauc gap 13% low and 23% (31 cases, and 1 with no value). Over amorphous materials of all sorts, they were 1% high and 2% for 50 bond lengths, and 1% high and 13% for 53 coordination numbers. No formation energy or thermal conductivity was compared.", "properties": {"density": {"bar": "met", "least_change_taken_as_resolved": "12%"}, "Young's modulus": {"bar": "missed, with an error in a change of 21% (23% among films), against a bar of 11% and 64% for predicting no change", "least_change_taken_as_resolved": "26%"}, "refractive index": {"bar": "missed, with an error in a change of 4.1% among films, against a bar of 3.5% and 19% for predicting no change", "least_change_taken_as_resolved": "7%"}, "dielectric constant κ": {"bar": "missed, with an error in a change of 37% (45% among films), against a bar of 15% and 90% for predicting no change", "least_change_taken_as_resolved": "57%"}, "Tauc gap": {"bar": "missed, with an error in a change of 23%, against a bar of 9% and 39% for predicting no change", "least_change_taken_as_resolved": "26%"}, "mean bond length": {"bar": "missed, with an error in a change of 2.7% among films, against a bar of 2% and 22% for predicting no change", "least_change_taken_as_resolved": "4%"}, "mean coordination number": {"bar": "missed, with an error in a change of 13% (15% among films), against a bar of 10% and 69% for predicting no change", "least_change_taken_as_resolved": "17%"}}}, "known_limit": "In the comparison with measurements, five of nine films with much La or Zr had a calculated κ of 1.6 to 1.8 times the measured one, though two of LaLuO₃ had a third too little. So a rise in κ that comes from adding either may not be real.", "atoms_in_the_cell": {"Ba": 5, "O": 65, "Si": 8, "Zr": 22}, "density_g_per_cm3": 4.646, "youngs_modulus_gpa": 93.711, "mean_coordination": 5.8, "mean_bond_length_angstrom": 2.197, "formation_energy_ev_per_atom": -3.457, "bulk_modulus_gpa": 75.866, "shear_modulus_gpa": 36.206, "failures": [], "structure_from_the_learned_potential": {"cubic_cell_side_angstrom": 11.242, "positions_angstrom": {"Ba": [[4.212, 7.617, 8.743], [11.172, 6.468, 6.479], [8.143, 2.846, 5.691], [4.09, 1.054, 4.637], [8.72, 5.281, 10.142]], "O": [[1.228, 1.314, 8.914], [6.178, 0.149, 0.547], [3.407, 3.125, 8.872], [5.498, 6.188, 6.541], [1.217, 6.543, 1.817], [2.258, 3.376, 0.1], [10.107, 10.497, 5.119], [10.954, 10.437, 10.443], [8.116, 0.658, 9.221], [2.85, 10.924, 10.328], [5.29, 3.314, 11.071], [1.068, 0.255, 2.313], [9.16, 6.296, 3.075], [8.911, 4.201, 1.579], [7.868, 2.358, 11.208], [2.234, 10.283, 4.641], [7.558, 3.196, 8.721], [7.378, 1.664, 2.565], [5.185, 7.853, 1.797], [2.225, 7.561, 6.809], [11.179, 2.213, 0.652], [10.104, 1.149, 6.962], [6.476, 0.806, 5.89], [8.749, 10.073, 7.28], [3.016, 10.253, 7.711], [10.51, 7.645, 0.41], [9.894, 2.724, 9.551], [7.446, 7.901, 6.628], [0.11, 3.534, 5.508], [1.009, 3.805, 7.996], [6.24, 9.731, 8.161], [4.953, 2.88, 2.863], [1.479, 3.003, 3.174], [4.54, 4.75, 4.558], [6.773, 4.716, 3.01], [10.506, 9.389, 2.342], [9.076, 0.144, 1.373], [0.422, 8.097, 4.222], [5.031, 9.433, 5.601], [7.787, 9.041, 1.587], [5.429, 3.554, 6.791], [0.166, 10.138, 7.441], [9.711, 7.163, 8.53], [3.673, 7.806, 4.052], [2.408, 5.45, 9.371], [7.458, 6.259, 1.0], [3.77, 1.127, 1.337], [5.276, 10.434, 2.69], [0.028, 5.008, 10.49], [5.204, 9.299, 10.713], [4.259, 5.227, 1.941], [8.052, 5.352, 6.037], [2.723, 1.628, 6.749], [2.716, 9.076, 1.535], [7.321, 9.809, 4.225], [5.044, 5.15, 9.427], [3.147, 6.655, 0.104], [8.053, 9.42, 10.343], [10.072, 2.389, 3.469], [3.177, 4.89, 6.821], [1.448, 8.17, 9.646], [6.639, 7.006, 4.348], [0.735, 1.183, 4.9], [5.249, 1.196, 9.109], [6.944, 7.206, 9.654]], "Si": [[7.018, 6.538, 5.856], [2.533, 4.348, 8.202], [10.103, 10.772, 6.713], [8.067, 5.414, 2.249], [4.674, 4.842, 6.162], [5.153, 4.467, 3.082], [8.395, 2.151, 9.671], [0.269, 2.584, 4.189]], "Zr": [[4.014, 10.348, 0.813], [6.877, 10.224, 6.213], [3.181, 7.235, 2.138], [1.18, 10.056, 9.212], [6.505, 10.856, 9.744], [6.662, 7.993, 0.288], [3.766, 4.738, 11.004], [5.551, 3.325, 8.838], [0.739, 1.986, 6.866], [3.012, 8.972, 5.844], [8.202, 8.315, 8.481], [0.526, 3.095, 10.122], [1.015, 6.697, 10.906], [1.815, 1.868, 1.585], [5.789, 2.012, 1.204], [9.283, 2.203, 1.603], [9.704, 9.655, 0.449], [10.766, 7.414, 2.595], [0.409, 10.315, 3.855], [5.585, 8.553, 3.737], [7.348, 10.814, 2.481], [3.274, 0.862, 8.548]]}}, "structure_relaxed_by_dft": {"cubic_cell_side_angstrom": 11.226, "positions_angstrom": {"Ba": [[4.184, 7.632, 8.748], [11.14, 6.354, 6.417], [8.104, 2.838, 5.594], [4.058, 1.033, 4.639], [8.699, 5.259, 10.145]], "O": [[1.231, 1.312, 8.924], [6.201, 0.147, 0.572], [3.408, 3.129, 8.847], [5.486, 6.182, 6.532], [1.21, 6.525, 1.808], [2.281, 3.365, 0.095], [10.042, 10.52, 5.061], [10.898, 10.426, 10.369], [8.123, 0.631, 9.19], [2.827, 10.897, 10.318], [5.301, 3.323, 11.044], [1.127, 0.276, 2.327], [9.156, 6.259, 3.111], [8.89, 4.189, 1.576], [7.885, 2.335, 11.178], [2.244, 10.275, 4.646], [7.561, 3.18, 8.691], [7.374, 1.667, 2.573], [5.166, 7.85, 1.797], [2.166, 7.533, 6.835], [11.19, 2.22, 0.673], [9.997, 1.209, 6.9], [6.442, 0.798, 5.897], [8.752, 10.047, 7.262], [3.013, 10.222, 7.718], [10.475, 7.624, 0.424], [9.908, 2.697, 9.52], [7.437, 7.891, 6.626], [0.119, 3.531, 5.526], [0.997, 3.782, 7.981], [6.236, 9.704, 8.172], [4.926, 2.867, 2.859], [1.49, 3.036, 3.192], [4.509, 4.768, 4.535], [6.761, 4.691, 3.026], [10.553, 9.379, 2.329], [9.099, 0.137, 1.409], [0.444, 8.095, 4.234], [5.002, 9.4, 5.613], [7.8, 9.026, 1.603], [5.413, 3.546, 6.752], [0.209, 10.308, 7.354], [9.724, 7.143, 8.518], [3.654, 7.764, 4.059], [2.394, 5.437, 9.354], [7.437, 6.254, 1.032], [3.789, 1.126, 1.31], [5.251, 10.418, 2.706], [0.017, 4.997, 10.468], [5.202, 9.297, 10.713], [4.257, 5.215, 1.918], [8.048, 5.34, 6.041], [2.7, 1.601, 6.757], [2.695, 9.055, 1.559], [7.28, 9.786, 4.229], [5.04, 5.148, 9.384], [3.137, 6.658, 0.092], [8.047, 9.402, 10.341], [10.066, 2.407, 3.469], [3.155, 4.881, 6.791], [1.436, 8.183, 9.635], [6.63, 6.988, 4.341], [0.729, 1.183, 4.895], [5.249, 1.199, 9.115], [6.957, 7.192, 9.656]], "Si": [[7.011, 6.527, 5.855], [2.515, 4.341, 8.174], [10.052, 10.813, 6.657], [8.056, 5.399, 2.269], [4.655, 4.843, 6.139], [5.136, 4.456, 3.072], [8.405, 2.128, 9.632], [0.276, 2.598, 4.197]], "Zr": [[3.995, 10.324, 0.828], [6.848, 10.194, 6.218], [3.168, 7.204, 2.142], [1.173, 10.066, 9.166], [6.506, 10.841, 9.747], [6.665, 7.986, 0.3], [3.77, 4.735, 10.968], [5.559, 3.321, 8.798], [0.706, 1.946, 6.882], [2.979, 8.907, 5.818], [8.213, 8.3, 8.475], [0.538, 3.089, 10.112], [1.002, 6.693, 10.875], [1.847, 1.902, 1.6], [5.793, 2.02, 1.197], [9.294, 2.196, 1.598], [9.711, 9.637, 0.455], [10.76, 7.398, 2.613], [0.421, 10.331, 3.856], [5.571, 8.538, 3.737], [7.344, 10.808, 2.487], [3.28, 0.849, 8.548]]}}, "run_times": ["melt and quench on the learned potential PET-MAD-S 1.6 (with VASP's single points, to correct its pressure), 6 runs (100 atoms): 3,883 to 5,803 s each on 4 vCPUs (AMD EPYC, Intel Xeon).", "r²SCAN+rVV10 relaxation in VASP, 6 runs (100 atoms): 286 to 2,163 s each on 16 vCPUs (AMD EPYC, Intel Xeon).", "r²SCAN response to a field in VASP, 4 runs (100 atoms): 1,108 to 2,619 s each on 16 vCPUs (AMD EPYC, Intel Xeon).", "r²SCAN+rVV10 force constants in VASP, 4 runs (100 atoms): 503 to 1,012 s each on 16 vCPUs (AMD EPYC, Intel Xeon).", "r²SCAN+rVV10 elastic constants in VASP, 6 runs (100 atoms): 824 to 1,420 s each on 16 vCPUs (AMD EPYC, Intel Xeon).", "HSE06 levels in VASP, 4 runs (100 atoms): 339 to 445 s each on 16 vCPUs (AMD EPYC).", "r²SCAN optical spectrum in VASP, 4 runs (100 atoms): 784 to 2,139 s each on 16 vCPUs (AMD EPYC, Intel Xeon)."]}